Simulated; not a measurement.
{"material": "amorphous BDyO₃ on GaN", "family": "amorphous insulators on GaN and silicon carbide", "design": {"channel": "GaN", "host": "Dy", "guest": "B", "share": 0.5, "nitrogen": 0}, "what": "one periodic stack of amorphous BDyO₃ and GaN(0001), with two interfaces", "formula": "Dy23Ga120B23H18N120O78", "method": "Quenched from the melt with the learned potential PET-MAD, and partly relaxed in r²SCAN (our DFT code) with the channel's inner planes held. The barriers use this stack's line-up, HSE06 edges for the channel, and dielectric-dependent PBE0 edges for the vibrating glass. The channel is two mirrored halves, whose backs are capped with hydrogen and face each other across a gap.", "check_against_measurements": {"summary": "Barriers for holes were compared with 18 photoemission values from three groups, mostly of simple oxides on GaN. A change of insulator within one group's values was 0.63 eV off, against 1.03 eV for predicting no change, but among the metal oxides alone it was hardly better than predicting no change. Barriers for electrons failed the same check (1.6 eV off, no better than no change), and oxynitrides, the interface's own dipole and the other properties are unchecked.", "properties": {"barrier for holes": {"bar": "missed, with an error in a change of 0.63 eV, where 0.5 was allowed and predicting no change gives 1.03", "least_change_taken_as_resolved": "0.65 eV"}}, "failed": {"barrier for electrons": "an error in a change of 1.63 eV, against a bar of 0.50 and 1.60 for predicting no change"}}, "known_limit": "Against 12 measured cases on GaN and SiC, ten of this method's conduction edges were within about 0.8 eV, as often high as low. MgO's was about 3 eV too low, and that of an oxide of Al and Ti 1.5 eV too high. So a change in the barrier for electrons between insulators was no better than predicting none. Where our DFT code holds a lanthanide's 4f shell in the core, it uses pslibrary's PAW files with an added f projector. That projector was set by agreement with VASP, so a repeat in VASP isn't wholly independent.", "caveats": ["The learned potential treated Dy as Y. DFT has Dy with its 4f shell in the core, so the edges leave out any 4f levels.", "By our own rule, a cell is partly crystallised if its cations' strongest Bragg peak is over half a perfect crystal's. Glassy ones have 0.15 to 0.4 of it, and some lie between.", "The hybrid's gaps of these glasses can miss those of real films by about 2 eV either way. Silica's is 9.9 eV against a measured 8.9 (Afanas'ev and Stesmans, 2000), and MgO's barriers on GaN are 2.3 eV for holes and 0.1 for electrons, against a measured 1.2 and 2.8 (Supardan and colleagues, 2019)."], "quench_ps": 13.8, "partly_crystallised": false, "strongest_bragg_peak_of_the_cations": 0.212, "barriers_ev": {"electrons": 2.897, "holes": 1.134}, "r2scan_gap_at_one_k_point_ev": 2.372, "largest_force_left_ev_angstrom": 0.044, "structure_from_learned_potential": {"lattice_angstrom": [[9.567, 5.524, 0.0], [-9.567, 5.524, 0.0], [0.0, 0.0, 45.378]], "sites_fractional": [["Ga", 0.9975, 0.5001, 0.6184], ["Ga", 0.165, 0.8368, 0.615], ["Ga", 0.0017, 0.0018, 0.6201], ["Ga", 0.169, 0.3368, 0.6207], ["Ga", 0.3374, 0.6694, 0.6207], ["Ga", 0.3323, 0.1717, 0.6168], ["Ga", 0.4999, 0.5004, 0.62], ["Ga", 0.6645, 0.8318, 0.6175], ["Ga", 0.4889, 0.9971, 0.6142], ["Ga", 0.6586, 0.3276, 0.6161], ["Ga", 0.8338, 0.6623, 0.6153], ["Ga", 0.8273, 0.1639, 0.6187], ["N", 0.169, 0.6674, 0.6052], ["N", 0.3286, 0.005, 0.6015], ["N", 0.1651, 0.1698, 0.6044], ["N", 0.3342, 0.5032, 0.6055], ["N", 0.4987, 0.8335, 0.6036], ["N", 0.4984, 0.3371, 0.6028], ["N", 0.6671, 0.666, 0.6044], ["N", 0.8325, 0.9988, 0.6051], ["N", 0.6619, 0.1619, 0.6032], ["N", 0.8288, 0.4928, 0.6031], ["N", 0.9967, 0.8339, 0.6036], ["N", 0.9983, 0.3326, 0.6058], ["Ga", 0.1678, 0.6662, 0.5615], ["Ga", 0.3328, 0.0014, 0.5595], ["Ga", 0.1662, 0.1673, 0.5615], ["Ga", 0.3334, 0.5002, 0.5621], ["Ga", 0.4995, 0.8323, 0.5608], ["Ga", 0.4996, 0.3343, 0.5606], ["Ga", 0.6659, 0.6659, 0.5612], ["Ga", 0.8337, 0.9998, 0.5617], ["Ga", 0.6669, 0.1663, 0.5605], ["Ga", 0.833, 0.4986, 0.5604], ["Ga", 0.9995, 0.8344, 0.5606], ["Ga", 0.0004, 0.3331, 0.562], ["N", 0.0, 0.5, 0.547], ["N", 0.1667, 0.8333, 0.547], ["N", 0.0, 0.0, 0.547], ["N", 0.1667, 0.3333, 0.547], ["N", 0.3333, 0.6667, 0.547], ["N", 0.3333, 0.1667, 0.547], ["N", 0.5, 0.5, 0.547], ["N", 0.6667, 0.8333, 0.547], ["N", 0.5, 0.0, 0.547], ["N", 0.6667, 0.3333, 0.547], ["N", 0.8333, 0.6667, 0.547], ["N", 0.8333, 0.1667, 0.547], ["Ga", 0.0, 0.5, 0.5038], ["Ga", 0.1667, 0.8333, 0.5038], ["Ga", 0.0, 0.0, 0.5038], ["Ga", 0.1667, 0.3333, 0.5038], ["Ga", 0.3333, 0.6667, 0.5038], ["Ga", 0.3333, 0.1667, 0.5038], ["Ga", 0.5, 0.5, 0.5038], ["Ga", 0.6667, 0.8333, 0.5038], ["Ga", 0.5, 0.0, 0.5038], ["Ga", 0.6667, 0.3333, 0.5038], ["Ga", 0.8333, 0.6667, 0.5038], ["Ga", 0.8333, 0.1667, 0.5038], ["N", 0.1667, 0.6667, 0.4897], ["N", 0.3333, 1.0, 0.4897], ["N", 0.1667, 0.1667, 0.4897], ["N", 0.3333, 0.5, 0.4897], ["N", 0.5, 0.8333, 0.4897], ["N", 0.5, 0.3333, 0.4897], ["N", 0.6667, 0.6667, 0.4897], ["N", 0.8333, 1.0, 0.4897], ["N", 0.6667, 0.1667, 0.4897], ["N", 0.8333, 0.5, 0.4897], ["N", 0.0, 0.8333, 0.4897], ["N", 1.0, 0.3333, 0.4897], ["Ga", 0.1667, 0.6667, 0.4466], ["Ga", 0.3333, 1.0, 0.4466], ["Ga", 0.1667, 0.1667, 0.4466], ["Ga", 0.3333, 0.5, 0.4466], ["Ga", 0.5, 0.8333, 0.4466], ["Ga", 0.5, 0.3333, 0.4466], ["Ga", 0.6667, 0.6667, 0.4466], ["Ga", 0.8333, 1.0, 0.4466], ["Ga", 0.6667, 0.1667, 0.4466], ["Ga", 0.8333, 0.5, 0.4466], ["Ga", 0.0, 0.8333, 0.4466], ["Ga", 1.0, 0.3333, 0.4466], ["N", 0.0, 0.5, 0.4325], ["N", 0.1667, 0.8333, 0.4325], ["N", 0.0, 0.0, 0.4325], ["N", 0.1667, 0.3333, 0.4325], ["N", 0.3333, 0.6667, 0.4325], ["N", 0.3333, 0.1667, 0.4325], ["N", 0.5, 0.5, 0.4325], ["N", 0.6667, 0.8333, 0.4325], ["N", 0.5, 0.0, 0.4325], ["N", 0.6667, 0.3333, 0.4325], ["N", 0.8333, 0.6667, 0.4325], ["N", 0.8333, 0.1667, 0.4325], ["Ga", 0.0, 0.5, 0.3894], ["Ga", 0.1667, 0.8333, 0.3894], ["Ga", 0.0, 0.0, 0.3894], ["Ga", 0.1667, 0.3333, 0.3894], ["Ga", 0.3333, 0.6667, 0.3894], ["Ga", 0.3333, 0.1667, 0.3894], ["Ga", 0.5, 0.5, 0.3894], ["Ga", 0.6667, 0.8333, 0.3894], ["Ga", 0.5, 0.0, 0.3894], ["Ga", 0.6667, 0.3333, 0.3894], ["Ga", 0.8333, 0.6667, 0.3894], ["Ga", 0.8333, 0.1667, 0.3894], ["N", 0.1667, 0.6667, 0.3753], ["N", 0.3333, 1.0, 0.3753], ["N", 0.1667, 0.1667, 0.3753], ["N", 0.3333, 0.5, 0.3753], ["N", 0.5, 0.8333, 0.3753], ["N", 0.5, 0.3333, 0.3753], ["N", 0.6667, 0.6667, 0.3753], ["N", 0.8333, 1.0, 0.3753], ["N", 0.6667, 0.1667, 0.3753], ["N", 0.8333, 0.5, 0.3753], ["N", 0.0, 0.8333, 0.3753], ["N", 1.0, 0.3333, 0.3753], ["H", 0.3333, 1.0, 0.3528], ["H", 0.1667, 0.1667, 0.3528], ["H", 0.3333, 0.5, 0.3528], ["H", 0.5, 0.8333, 0.3528], ["H", 0.6667, 0.6667, 0.3528], ["H", 0.6667, 0.1667, 0.3528], ["H", 0.8333, 0.5, 0.3528], ["H", 0.0, 0.8333, 0.3528], ["H", 1.0, 0.3333, 0.3528], ["Ga", 0.0031, 0.4993, 0.0005], ["Ga", 0.1688, 0.8385, 0.0001], ["Ga", 0.0077, 0.0046, 0.0046], ["Ga", 0.1721, 0.3389, 0.0001], ["Ga", 0.3388, 0.6708, 0.9981], ["Ga", 0.3457, 0.1748, 0.9982], ["Ga", 0.5099, 0.5088, 0.0008], ["Ga", 0.6744, 0.8413, 0.0003], ["Ga", 0.4996, 0.9995, 0.9972], ["Ga", 0.6693, 0.3352, 0.0002], ["Ga", 0.8346, 0.6676, 0.0027], ["Ga", 0.8382, 0.1689, 0.0012], ["N", 0.169, 0.6705, 0.0126], ["N", 0.3358, 0.0044, 0.0133], ["N", 0.1786, 0.1749, 0.0135], ["N", 0.3393, 0.5041, 0.0133], ["N", 0.5039, 0.837, 0.0137], ["N", 0.5051, 0.3395, 0.0146], ["N", 0.6725, 0.675, 0.0157], ["N", 0.8408, 0.0059, 0.0155], ["N", 0.6681, 0.1659, 0.0129], ["N", 0.8368, 0.5003, 0.0141], ["N", 0.0023, 0.8329, 0.0155], ["N", 0.0044, 0.3351, 0.0159], ["Ga", 0.1674, 0.6672, 0.0565], ["Ga", 0.3342, 0.0009, 0.0565], ["Ga", 0.17, 0.1694, 0.0571], ["Ga", 0.3342, 0.501, 0.0567], ["Ga", 0.5003, 0.8339, 0.0565], ["Ga", 0.5003, 0.334, 0.0572], ["Ga", 0.667, 0.668, 0.0579], ["Ga", 0.8333, 0.0005, 0.058], ["Ga", 0.6663, 0.1658, 0.0565], ["Ga", 0.8338, 0.4993, 0.0573], ["Ga", 0.0005, 0.8326, 0.0581], ["Ga", 0.0005, 0.3333, 0.0579], ["N", 0.0, 0.5, 0.0713], ["N", 0.1667, 0.8333, 0.0713], ["N", 0.0, 0.0, 0.0713], ["N", 0.1667, 0.3333, 0.0713], ["N", 0.3333, 0.6667, 0.0713], ["N", 0.3333, 0.1667, 0.0713], ["N", 0.5, 0.5, 0.0713], ["N", 0.6667, 0.8333, 0.0713], ["N", 0.5, 0.0, 0.0713], ["N", 0.6667, 0.3333, 0.0713], ["N", 0.8333, 0.6667, 0.0713], ["N", 0.8333, 0.1667, 0.0713], ["Ga", 0.0, 0.5, 0.1145], ["Ga", 0.1667, 0.8333, 0.1145], ["Ga", 0.0, 0.0, 0.1145], ["Ga", 0.1667, 0.3333, 0.1145], ["Ga", 0.3333, 0.6667, 0.1145], ["Ga", 0.3333, 0.1667, 0.1145], ["Ga", 0.5, 0.5, 0.1145], ["Ga", 0.6667, 0.8333, 0.1145], ["Ga", 0.5, 0.0, 0.1145], ["Ga", 0.6667, 0.3333, 0.1145], ["Ga", 0.8333, 0.6667, 0.1145], ["Ga", 0.8333, 0.1667, 0.1145], ["N", 0.1667, 0.6667, 0.1286], ["N", 0.3333, 1.0, 0.1286], ["N", 0.1667, 0.1667, 0.1286], ["N", 0.3333, 0.5, 0.1286], ["N", 0.5, 0.8333, 0.1286], ["N", 0.5, 0.3333, 0.1286], ["N", 0.6667, 0.6667, 0.1286], ["N", 0.8333, 1.0, 0.1286], ["N", 0.6667, 0.1667, 0.1286], ["N", 0.8333, 0.5, 0.1286], ["N", 0.0, 0.8333, 0.1286], ["N", 1.0, 0.3333, 0.1286], ["Ga", 0.1667, 0.6667, 0.1717], ["Ga", 0.3333, 1.0, 0.1717], ["Ga", 0.1667, 0.1667, 0.1717], ["Ga", 0.3333, 0.5, 0.1717], ["Ga", 0.5, 0.8333, 0.1717], ["Ga", 0.5, 0.3333, 0.1717], ["Ga", 0.6667, 0.6667, 0.1717], ["Ga", 0.8333, 1.0, 0.1717], ["Ga", 0.6667, 0.1667, 0.1717], ["Ga", 0.8333, 0.5, 0.1717], ["Ga", 0.0, 0.8333, 0.1717], ["Ga", 1.0, 0.3333, 0.1717], ["N", 0.0, 0.5, 0.1858], ["N", 0.1667, 0.8333, 0.1858], ["N", 0.0, 0.0, 0.1858], ["N", 0.1667, 0.3333, 0.1858], ["N", 0.3333, 0.6667, 0.1858], ["N", 0.3333, 0.1667, 0.1858], ["N", 0.5, 0.5, 0.1858], ["N", 0.6667, 0.8333, 0.1858], ["N", 0.5, 0.0, 0.1858], ["N", 0.6667, 0.3333, 0.1858], ["N", 0.8333, 0.6667, 0.1858], ["N", 0.8333, 0.1667, 0.1858], ["Ga", 0.0, 0.5, 0.2289], ["Ga", 0.1667, 0.8333, 0.2289], ["Ga", 0.0, 0.0, 0.2289], ["Ga", 0.1667, 0.3333, 0.2289], ["Ga", 0.3333, 0.6667, 0.2289], ["Ga", 0.3333, 0.1667, 0.2289], ["Ga", 0.5, 0.5, 0.2289], ["Ga", 0.6667, 0.8333, 0.2289], ["Ga", 0.5, 0.0, 0.2289], ["Ga", 0.6667, 0.3333, 0.2289], ["Ga", 0.8333, 0.6667, 0.2289], ["Ga", 0.8333, 0.1667, 0.2289], ["N", 0.1667, 0.6667, 0.243], ["N", 0.3333, 1.0, 0.243], ["N", 0.1667, 0.1667, 0.243], ["N", 0.3333, 0.5, 0.243], ["N", 0.5, 0.8333, 0.243], ["N", 0.5, 0.3333, 0.243], ["N", 0.6667, 0.6667, 0.243], ["N", 0.8333, 1.0, 0.243], ["N", 0.6667, 0.1667, 0.243], ["N", 0.8333, 0.5, 0.243], ["N", 0.0, 0.8333, 0.243], ["N", 1.0, 0.3333, 0.243], ["H", 0.3333, 1.0, 0.2655], ["H", 0.1667, 0.1667, 0.2655], ["H", 0.3333, 0.5, 0.2655], ["H", 0.5, 0.8333, 0.2655], ["H", 0.6667, 0.6667, 0.2655], ["H", 0.6667, 0.1667, 0.2655], ["H", 0.8333, 0.5, 0.2655], ["H", 0.0, 0.8333, 0.2655], ["H", 1.0, 0.3333, 0.2655], ["B", 0.4293, 0.578, 0.8268], ["O", 0.6326, 0.8029, 0.6584], ["O", 0.4344, 0.2039, 0.8487], ["O", 0.7021, 0.6664, 0.9207], ["O", 0.7164, 0.1825, 0.7276], ["Dy", 0.1153, 0.9639, 0.6977], ["O", 0.2128, 0.3732, 0.8982], ["Dy", 0.5306, 0.8481, 0.9312], ["O", 0.6115, 0.2743, 0.6554], ["O", 0.971, 0.2872, 0.7258], ["Dy", 0.515, 0.5888, 0.7587], ["B", 0.8556, 0.2958, 0.7287], ["O", 0.451, 0.7905, 0.7637], ["O", 0.9193, 0.6896, 0.8671], ["Dy", 0.8801, 0.0125, 0.9303], ["O", 0.5294, 0.0579, 0.8978], ["B", 0.9279, 0.5947, 0.6705], ["O", 0.1806, 0.8686, 0.655], ["O", 0.3338, 0.7906, 0.9032], ["O", 0.0043, 0.2929, 0.7905], ["O", 0.9376, 0.6236, 0.7003], ["O", 0.1387, 0.3501, 0.9596], ["O", 0.8032, 0.1505, 0.6592], ["O", 0.9936, 0.4504, 0.9605], ["O", 0.4626, 0.9889, 0.7838], ["O", 0.2933, 0.9493, 0.8541], ["O", 0.6068, 0.0342, 0.8396], ["B", 0.5277, 0.264, 0.9454], ["Dy", 0.9255, 0.6687, 0.9144], ["B", 0.685, 0.6215, 0.9501], ["Dy", 0.6044, 0.3295, 0.7404], ["O", 0.9829, 0.1742, 0.8975], ["O", 0.0296, 0.001, 0.9644], ["B", 0.8709, 0.2546, 0.7995], ["Dy", 0.3479, 0.3797, 0.6945], ["O", 0.0662, 0.9456, 0.7479], ["B", 0.8825, 0.9313, 0.8112], ["O", 0.0213, 0.8966, 0.9202], ["O", 0.8567, 0.4236, 0.7291], ["Dy", 0.6084, 0.2121, 0.8191], ["O", 0.0443, 0.343, 0.861], ["B", 0.8124, 0.8814, 0.7233], ["O", 0.1593, 0.1788, 0.7119], ["Dy", 0.4445, 0.853, 0.8569], ["O", 0.3808, 0.5551, 0.7982], ["B", 0.3509, 0.2493, 0.7776], ["O", 0.6486, 0.3296, 0.9602], ["O", 0.6893, 0.7872, 0.7368], ["Dy", 0.3866, 0.346, 0.8783], ["B", 0.3057, 0.9067, 0.6687], ["O", 0.5573, 0.5431, 0.9614], ["Dy", 0.0463, 0.1512, 0.7575], ["O", 0.8804, 0.8409, 0.7045], ["B", 0.6038, 0.2003, 0.8974], ["Dy", 0.2218, 0.5648, 0.9208], ["O", 0.392, 0.1913, 0.957], ["Dy", 0.8034, 0.1057, 0.863], ["O", 0.5355, 0.8677, 0.6974], ["O", 0.865, 0.9863, 0.7852], ["O", 0.5903, 0.5416, 0.8793], ["O", 0.0273, 0.5559, 0.9029], ["B", 0.697, 0.4904, 0.8034], ["Dy", 0.9932, 0.1827, 0.6841], ["O", 0.9868, 0.5258, 0.6584], ["O", 0.831, 0.9492, 0.8375], ["Dy", 0.3178, 0.7165, 0.7197], ["B", 0.4097, 0.8415, 0.7877], ["O", 0.512, 0.4999, 0.6602], ["B", 0.0832, 0.2977, 0.8857], ["O", 0.1772, 0.3467, 0.6612], ["O", 0.8447, 0.2946, 0.8264], ["O", 0.4282, 0.1793, 0.7858], ["O", 0.4723, 0.9833, 0.9575], ["O", 0.4236, 0.3542, 0.758], ["B", 0.0638, 0.9178, 0.9487], ["O", 0.2146, 0.9392, 0.7893], ["O", 0.3427, 0.466, 0.845], ["Dy", 0.7372, 0.6939, 0.8426], ["O", 0.3588, 0.1985, 0.6577], ["B", 0.9744, 0.5547, 0.7216], ["O", 0.4743, 0.6372, 0.9082], ["O", 0.8901, 0.1961, 0.9604], ["O", 0.6634, 0.5916, 0.7971], ["O", 0.4914, 0.2121, 0.6992], ["Dy", 0.1594, 0.4595, 0.8188], ["B", 0.3341, 0.0849, 0.8627], ["Dy", 0.6839, 0.9823, 0.759], ["O", 0.5322, 0.703, 0.8379], ["O", 0.8474, 0.6413, 0.656], ["O", 0.3386, 0.7779, 0.8119], ["O", 0.3111, 0.0182, 0.747], ["B", 0.5144, 0.7915, 0.672], ["O", 0.7545, 0.1721, 0.7836], ["B", 0.5801, 0.6156, 0.9023], ["O", 0.1428, 0.8595, 0.9585], ["Dy", 0.3315, 0.9859, 0.9217], ["O", 0.6021, 0.5019, 0.7199], ["O", 0.2216, 0.2061, 0.7866], ["Dy", 0.6175, 0.0953, 0.6848], ["Dy", 0.6943, 0.6537, 0.6871], ["O", 0.9333, 0.8392, 0.8129], ["O", 0.7232, 0.2749, 0.882], ["O", 0.3437, 0.6766, 0.9585], ["B", 0.1798, 0.96, 0.7605], ["O", 0.1004, 0.6086, 0.7327], ["O", 0.6963, 0.3978, 0.7838], ["Dy", 0.9063, 0.4703, 0.8602], ["O", 0.2764, 0.1071, 0.8876], ["O", 0.8537, 0.0215, 0.7258], ["B", 0.0054, 0.3317, 0.9592], ["O", 0.3796, 0.7054, 0.6618], ["Dy", 0.1017, 0.8014, 0.8293], ["B", 0.3637, 0.0332, 0.7774], ["O", 0.3692, 0.5529, 0.7207], ["O", 0.8153, 0.6578, 0.9617], ["O", 0.7102, 0.9468, 0.899], ["O", 0.0737, 0.5931, 0.8294], ["O", 0.296, 0.8925, 0.698], ["O", 0.5364, 0.2636, 0.9142], ["O", 0.4353, 0.9744, 0.6544], ["B", 0.4863, 0.2341, 0.6698], ["O", 0.703, 0.8783, 0.961], ["O", 0.7241, 0.4738, 0.8326], ["O", 0.0189, 0.0217, 0.6599]]}, "structure_after_r2scan": {"lattice_angstrom": [[9.567, 5.524, 0.0], [-9.567, 5.524, 0.0], [0.0, 0.0, 45.378]], "sites_fractional": [["Ga", 0.9964, 0.4991, 0.6186], ["Ga", 0.1637, 0.8356, 0.6151], ["Ga", 0.0009, 0.9998, 0.6204], ["Ga", 0.168, 0.335, 0.6213], ["Ga", 0.3361, 0.6676, 0.6207], ["Ga", 0.3311, 0.1701, 0.6171], ["Ga", 0.4981, 0.4979, 0.6203], ["Ga", 0.6634, 0.83, 0.6179], ["Ga", 0.4873, 0.9952, 0.6144], ["Ga", 0.6575, 0.3257, 0.6164], ["Ga", 0.8323, 0.6605, 0.6157], ["Ga", 0.8265, 0.1625, 0.6187], ["N", 0.1681, 0.6664, 0.6053], ["N", 0.3276, 0.0037, 0.6016], ["N", 0.1642, 0.1684, 0.6046], ["N", 0.3328, 0.5015, 0.6057], ["N", 0.4977, 0.8319, 0.6038], ["N", 0.4974, 0.3352, 0.603], ["N", 0.6657, 0.6644, 0.6046], ["N", 0.8316, 0.9972, 0.6052], ["N", 0.6606, 0.1602, 0.6034], ["N", 0.8275, 0.4912, 0.6032], ["N", 0.9951, 0.8318, 0.6036], ["N", 0.9977, 0.3317, 0.606], ["Ga", 0.1677, 0.6661, 0.5616], ["Ga", 0.3327, 0.0014, 0.5596], ["Ga", 0.1662, 0.1673, 0.5617], ["Ga", 0.3331, 0.4999, 0.5622], ["Ga", 0.4995, 0.8322, 0.5609], ["Ga", 0.4995, 0.3341, 0.5607], ["Ga", 0.6658, 0.6657, 0.5614], ["Ga", 0.8335, 0.9996, 0.5618], ["Ga", 0.6667, 0.1661, 0.5606], ["Ga", 0.8327, 0.4985, 0.5606], ["Ga", 0.9992, 0.8342, 0.5608], ["Ga", 0.0004, 0.3331, 0.5622], ["N", 0.0, 0.5, 0.547], ["N", 0.1667, 0.8333, 0.547], ["N", 0.0, 0.0, 0.547], ["N", 0.1667, 0.3333, 0.547], ["N", 0.3333, 0.6667, 0.547], ["N", 0.3333, 0.1667, 0.547], ["N", 0.5, 0.5, 0.547], ["N", 0.6667, 0.8333, 0.547], ["N", 0.5, 0.0, 0.547], ["N", 0.6667, 0.3333, 0.547], ["N", 0.8333, 0.6667, 0.547], ["N", 0.8333, 0.1667, 0.547], ["Ga", 0.0, 0.5, 0.5038], ["Ga", 0.1667, 0.8333, 0.5038], ["Ga", 0.0, 0.0, 0.5038], ["Ga", 0.1667, 0.3333, 0.5038], ["Ga", 0.3333, 0.6667, 0.5038], ["Ga", 0.3333, 0.1667, 0.5038], ["Ga", 0.5, 0.5, 0.5038], ["Ga", 0.6667, 0.8333, 0.5038], ["Ga", 0.5, 0.0, 0.5038], ["Ga", 0.6667, 0.3333, 0.5038], ["Ga", 0.8333, 0.6667, 0.5038], ["Ga", 0.8333, 0.1667, 0.5038], ["N", 0.1667, 0.6667, 0.4897], ["N", 0.3333, 1.0, 0.4897], ["N", 0.1667, 0.1667, 0.4897], ["N", 0.3333, 0.5, 0.4897], ["N", 0.5, 0.8333, 0.4897], ["N", 0.5, 0.3333, 0.4897], ["N", 0.6667, 0.6667, 0.4897], ["N", 0.8333, 1.0, 0.4897], ["N", 0.6667, 0.1667, 0.4897], ["N", 0.8333, 0.5, 0.4897], ["N", 0.0, 0.8333, 0.4897], ["N", 1.0, 0.3333, 0.4897], ["Ga", 0.1667, 0.6667, 0.4466], ["Ga", 0.3333, 1.0, 0.4466], ["Ga", 0.1667, 0.1667, 0.4466], ["Ga", 0.3333, 0.5, 0.4466], ["Ga", 0.5, 0.8333, 0.4466], ["Ga", 0.5, 0.3333, 0.4466], ["Ga", 0.6667, 0.6667, 0.4466], ["Ga", 0.8333, 1.0, 0.4466], ["Ga", 0.6667, 0.1667, 0.4466], ["Ga", 0.8333, 0.5, 0.4466], ["Ga", 0.0, 0.8333, 0.4466], ["Ga", 1.0, 0.3333, 0.4466], ["N", 0.0, 0.5, 0.4325], ["N", 0.1667, 0.8333, 0.4325], ["N", 0.0, 0.0, 0.4325], ["N", 0.1667, 0.3333, 0.4325], ["N", 0.3333, 0.6667, 0.4325], ["N", 0.3333, 0.1667, 0.4325], ["N", 0.5, 0.5, 0.4325], ["N", 0.6667, 0.8333, 0.4325], ["N", 0.5, 0.0, 0.4325], ["N", 0.6667, 0.3333, 0.4325], ["N", 0.8333, 0.6667, 0.4325], ["N", 0.8333, 0.1667, 0.4325], ["Ga", 0.0, 0.5, 0.3894], ["Ga", 0.1667, 0.8333, 0.3894], ["Ga", 0.0, 0.0, 0.3894], ["Ga", 0.1667, 0.3333, 0.3894], ["Ga", 0.3333, 0.6667, 0.3894], ["Ga", 0.3333, 0.1667, 0.3894], ["Ga", 0.5, 0.5, 0.3894], ["Ga", 0.6667, 0.8333, 0.3894], ["Ga", 0.5, 0.0, 0.3894], ["Ga", 0.6667, 0.3333, 0.3894], ["Ga", 0.8333, 0.6667, 0.3894], ["Ga", 0.8333, 0.1667, 0.3894], ["N", 0.1667, 0.6667, 0.3753], ["N", 0.3333, 1.0, 0.3753], ["N", 0.1667, 0.1667, 0.3753], ["N", 0.3333, 0.5, 0.3753], ["N", 0.5, 0.8333, 0.3753], ["N", 0.5, 0.3333, 0.3753], ["N", 0.6667, 0.6667, 0.3753], ["N", 0.8333, 1.0, 0.3753], ["N", 0.6667, 0.1667, 0.3753], ["N", 0.8333, 0.5, 0.3753], ["N", 0.0, 0.8333, 0.3753], ["N", 1.0, 0.3333, 0.3753], ["H", 0.3333, 1.0, 0.3528], ["H", 0.1667, 0.1667, 0.3528], ["H", 0.3333, 0.5, 0.3528], ["H", 0.5, 0.8333, 0.3528], ["H", 0.6667, 0.6667, 0.3528], ["H", 0.6667, 0.1667, 0.3528], ["H", 0.8333, 0.5, 0.3528], ["H", 0.0, 0.8333, 0.3528], ["H", 1.0, 0.3333, 0.3528], ["Ga", 0.0024, 0.4974, 0.0002], ["Ga", 0.1673, 0.8368, 0.0001], ["Ga", 0.0059, 0.0025, 0.0044], ["Ga", 0.1714, 0.3363, 0.0003], ["Ga", 0.337, 0.6687, 0.998], ["Ga", 0.3437, 0.1721, 0.9987], ["Ga", 0.5078, 0.5065, 0.001], ["Ga", 0.6723, 0.8396, 0.9998], ["Ga", 0.4971, 0.9964, 0.9969], ["Ga", 0.6671, 0.333, 0.9998], ["Ga", 0.8324, 0.666, 0.0021], ["Ga", 0.8362, 0.1669, 0.0011], ["N", 0.1676, 0.6688, 0.0126], ["N", 0.3344, 0.0019, 0.0135], ["N", 0.1767, 0.1721, 0.0137], ["N", 0.3375, 0.5022, 0.0135], ["N", 0.5023, 0.835, 0.0136], ["N", 0.504, 0.3377, 0.0147], ["N", 0.6713, 0.6737, 0.0155], ["N", 0.8393, 0.0042, 0.0153], ["N", 0.6663, 0.164, 0.0128], ["N", 0.8356, 0.4987, 0.0135], ["N", 0.0004, 0.8309, 0.0154], ["N", 0.0032, 0.3335, 0.0158], ["Ga", 0.1671, 0.667, 0.0564], ["Ga", 0.3341, 0.0006, 0.0566], ["Ga", 0.1696, 0.1689, 0.0571], ["Ga", 0.334, 0.5008, 0.0567], ["Ga", 0.5001, 0.8338, 0.0564], ["Ga", 0.5002, 0.3338, 0.0572], ["Ga", 0.667, 0.6681, 0.0577], ["Ga", 0.833, 0.0003, 0.0578], ["Ga", 0.6658, 0.1654, 0.0564], ["Ga", 0.8336, 0.4992, 0.057], ["Ga", 0.0001, 0.8322, 0.058], ["Ga", 0.0003, 0.3332, 0.0578], ["N", 0.0, 0.5, 0.0713], ["N", 0.1667, 0.8333, 0.0713], ["N", 0.0, 0.0, 0.0713], ["N", 0.1667, 0.3333, 0.0713], ["N", 0.3333, 0.6667, 0.0713], ["N", 0.3333, 0.1667, 0.0713], ["N", 0.5, 0.5, 0.0713], ["N", 0.6667, 0.8333, 0.0713], ["N", 0.5, 0.0, 0.0713], ["N", 0.6667, 0.3333, 0.0713], ["N", 0.8333, 0.6667, 0.0713], ["N", 0.8333, 0.1667, 0.0713], ["Ga", 0.0, 0.5, 0.1145], ["Ga", 0.1667, 0.8333, 0.1145], ["Ga", 0.0, 0.0, 0.1145], ["Ga", 0.1667, 0.3333, 0.1145], ["Ga", 0.3333, 0.6667, 0.1145], ["Ga", 0.3333, 0.1667, 0.1145], ["Ga", 0.5, 0.5, 0.1145], ["Ga", 0.6667, 0.8333, 0.1145], ["Ga", 0.5, 0.0, 0.1145], ["Ga", 0.6667, 0.3333, 0.1145], ["Ga", 0.8333, 0.6667, 0.1145], ["Ga", 0.8333, 0.1667, 0.1145], ["N", 0.1667, 0.6667, 0.1286], ["N", 0.3333, 1.0, 0.1286], ["N", 0.1667, 0.1667, 0.1286], ["N", 0.3333, 0.5, 0.1286], ["N", 0.5, 0.8333, 0.1286], ["N", 0.5, 0.3333, 0.1286], ["N", 0.6667, 0.6667, 0.1286], ["N", 0.8333, 1.0, 0.1286], ["N", 0.6667, 0.1667, 0.1286], ["N", 0.8333, 0.5, 0.1286], ["N", 0.0, 0.8333, 0.1286], ["N", 1.0, 0.3333, 0.1286], ["Ga", 0.1667, 0.6667, 0.1717], ["Ga", 0.3333, 1.0, 0.1717], ["Ga", 0.1667, 0.1667, 0.1717], ["Ga", 0.3333, 0.5, 0.1717], ["Ga", 0.5, 0.8333, 0.1717], ["Ga", 0.5, 0.3333, 0.1717], ["Ga", 0.6667, 0.6667, 0.1717], ["Ga", 0.8333, 1.0, 0.1717], ["Ga", 0.6667, 0.1667, 0.1717], ["Ga", 0.8333, 0.5, 0.1717], ["Ga", 0.0, 0.8333, 0.1717], ["Ga", 1.0, 0.3333, 0.1717], ["N", 0.0, 0.5, 0.1858], ["N", 0.1667, 0.8333, 0.1858], ["N", 0.0, 0.0, 0.1858], ["N", 0.1667, 0.3333, 0.1858], ["N", 0.3333, 0.6667, 0.1858], ["N", 0.3333, 0.1667, 0.1858], ["N", 0.5, 0.5, 0.1858], ["N", 0.6667, 0.8333, 0.1858], ["N", 0.5, 0.0, 0.1858], ["N", 0.6667, 0.3333, 0.1858], ["N", 0.8333, 0.6667, 0.1858], ["N", 0.8333, 0.1667, 0.1858], ["Ga", 0.0, 0.5, 0.2289], ["Ga", 0.1667, 0.8333, 0.2289], ["Ga", 0.0, 0.0, 0.2289], ["Ga", 0.1667, 0.3333, 0.2289], ["Ga", 0.3333, 0.6667, 0.2289], ["Ga", 0.3333, 0.1667, 0.2289], ["Ga", 0.5, 0.5, 0.2289], ["Ga", 0.6667, 0.8333, 0.2289], ["Ga", 0.5, 0.0, 0.2289], ["Ga", 0.6667, 0.3333, 0.2289], ["Ga", 0.8333, 0.6667, 0.2289], ["Ga", 0.8333, 0.1667, 0.2289], ["N", 0.1667, 0.6667, 0.243], ["N", 0.3333, 1.0, 0.243], ["N", 0.1667, 0.1667, 0.243], ["N", 0.3333, 0.5, 0.243], ["N", 0.5, 0.8333, 0.243], ["N", 0.5, 0.3333, 0.243], ["N", 0.6667, 0.6667, 0.243], ["N", 0.8333, 1.0, 0.243], ["N", 0.6667, 0.1667, 0.243], ["N", 0.8333, 0.5, 0.243], ["N", 0.0, 0.8333, 0.243], ["N", 1.0, 0.3333, 0.243], ["H", 0.3333, 1.0, 0.2655], ["H", 0.1667, 0.1667, 0.2655], ["H", 0.3333, 0.5, 0.2655], ["H", 0.5, 0.8333, 0.2655], ["H", 0.6667, 0.6667, 0.2655], ["H", 0.6667, 0.1667, 0.2655], ["H", 0.8333, 0.5, 0.2655], ["H", 0.0, 0.8333, 0.2655], ["H", 1.0, 0.3333, 0.2655], ["B", 0.4092, 0.5601, 0.8246], ["O", 0.6287, 0.7991, 0.6587], ["O", 0.412, 0.1852, 0.8469], ["O", 0.6892, 0.6505, 0.9198], ["O", 0.707, 0.1697, 0.7278], ["Dy", 0.1102, 0.9562, 0.6989], ["O", 0.1966, 0.3661, 0.8971], ["Dy", 0.5221, 0.8387, 0.9301], ["O", 0.6098, 0.2696, 0.6557], ["O", 0.9612, 0.2749, 0.7266], ["Dy", 0.5055, 0.5759, 0.7581], ["B", 0.8455, 0.2831, 0.7292], ["O", 0.4388, 0.7789, 0.763], ["O", 0.8996, 0.6756, 0.8662], ["Dy", 0.8762, 0.0097, 0.93], ["O", 0.5185, 0.0265, 0.8967], ["B", 0.9202, 0.5869, 0.6708], ["O", 0.1777, 0.8675, 0.6549], ["O", 0.3148, 0.7756, 0.9037], ["O", 0.9819, 0.2747, 0.7911], ["O", 0.9243, 0.6089, 0.7008], ["O", 0.136, 0.3387, 0.9597], ["O", 0.8019, 0.1471, 0.6591], ["O", 0.0003, 0.4484, 0.9601], ["O", 0.4374, 0.9705, 0.7834], ["O", 0.272, 0.9313, 0.8539], ["O", 0.5811, 0.0099, 0.8389], ["B", 0.5202, 0.2457, 0.9462], ["Dy", 0.9147, 0.6637, 0.9132], ["B", 0.6777, 0.6142, 0.9496], ["Dy", 0.5941, 0.3156, 0.7405], ["O", 0.9654, 0.1697, 0.8957], ["O", 0.0232, 0.9949, 0.9642], ["B", 0.8472, 0.2333, 0.7999], ["Dy", 0.3439, 0.368, 0.6953], ["O", 0.0415, 0.9326, 0.7489], ["B", 0.8582, 0.9103, 0.8102], ["O", 0.0173, 0.8905, 0.92], ["O", 0.8462, 0.4107, 0.73], ["Dy", 0.5842, 0.1881, 0.8179], ["O", 0.0335, 0.3439, 0.8596], ["B", 0.8051, 0.87, 0.722], ["O", 0.1511, 0.1684, 0.7127], ["Dy", 0.4165, 0.8306, 0.8561], ["O", 0.3623, 0.5399, 0.7959], ["B", 0.3354, 0.2372, 0.7752], ["O", 0.643, 0.3218, 0.9599], ["O", 0.6809, 0.7711, 0.7347], ["Dy", 0.3624, 0.3321, 0.876], ["B", 0.3015, 0.9008, 0.6687], ["O", 0.5513, 0.5372, 0.9616], ["Dy", 0.0274, 0.1374, 0.7578], ["O", 0.877, 0.8329, 0.7035], ["B", 0.5931, 0.1697, 0.8979], ["Dy", 0.206, 0.5563, 0.9215], ["O", 0.3853, 0.1818, 0.9579], ["Dy", 0.7785, 0.0816, 0.8627], ["O", 0.5304, 0.8617, 0.698], ["O", 0.8428, 0.9687, 0.7845], ["O", 0.5672, 0.5207, 0.8794], ["O", 0.01, 0.5443, 0.9024], ["B", 0.677, 0.47, 0.8041], ["Dy", 0.9895, 0.1752, 0.6844], ["O", 0.9828, 0.5216, 0.6585], ["O", 0.8062, 0.9256, 0.8367], ["Dy", 0.3092, 0.7055, 0.7191], ["B", 0.3903, 0.8246, 0.787], ["O", 0.5067, 0.4934, 0.6603], ["B", 0.0668, 0.294, 0.8843], ["O", 0.1742, 0.339, 0.6618], ["O", 0.8181, 0.2707, 0.8268], ["O", 0.4098, 0.1639, 0.7826], ["O", 0.4674, 0.9766, 0.9572], ["O", 0.4089, 0.3411, 0.7553], ["B", 0.0592, 0.9126, 0.9486], ["O", 0.193, 0.9287, 0.7901], ["O", 0.3215, 0.4456, 0.8422], ["Dy", 0.7147, 0.6747, 0.8422], ["O", 0.3572, 0.1945, 0.658], ["B", 0.9634, 0.5414, 0.7219], ["O", 0.462, 0.6268, 0.9082], ["O", 0.8868, 0.1922, 0.9603], ["O", 0.6421, 0.5702, 0.7973], ["O", 0.4869, 0.1976, 0.6991], ["Dy", 0.1407, 0.4504, 0.8169], ["B", 0.3151, 0.0685, 0.862], ["Dy", 0.6683, 0.9664, 0.7571], ["O", 0.5099, 0.6834, 0.8367], ["O", 0.8412, 0.6353, 0.6563], ["O", 0.3155, 0.7563, 0.8106], ["O", 0.2801, 0.9905, 0.7464], ["B", 0.5101, 0.7866, 0.6723], ["O", 0.7321, 0.1503, 0.7835], ["B", 0.5637, 0.5993, 0.9023], ["O", 0.1404, 0.857, 0.9586], ["Dy", 0.3233, 0.9763, 0.9217], ["O", 0.593, 0.4866, 0.7195], ["O", 0.2086, 0.1982, 0.7851], ["Dy", 0.616, 0.0884, 0.6844], ["Dy", 0.6861, 0.6439, 0.6877], ["O", 0.909, 0.8181, 0.8117], ["O", 0.7109, 0.249, 0.8827], ["O", 0.3377, 0.6705, 0.9585], ["B", 0.1532, 0.9418, 0.7614], ["O", 0.0907, 0.5958, 0.7325], ["O", 0.6781, 0.3783, 0.7843], ["Dy", 0.8874, 0.4518, 0.8603], ["O", 0.2644, 0.0946, 0.8875], ["O", 0.8416, 0.0085, 0.7247], ["B", 0.0052, 0.3253, 0.9592], ["O", 0.3756, 0.7008, 0.662], ["Dy", 0.0767, 0.784, 0.8292], ["B", 0.3392, 0.0147, 0.7766], ["O", 0.3651, 0.5451, 0.7197], ["O", 0.8096, 0.6548, 0.961], ["O", 0.7056, 0.9299, 0.899], ["O", 0.0475, 0.5768, 0.8279], ["O", 0.2892, 0.8801, 0.6978], ["O", 0.5215, 0.2235, 0.9155], ["O", 0.4324, 0.9694, 0.6546], ["B", 0.4837, 0.2261, 0.67], ["O", 0.6967, 0.8741, 0.9604], ["O", 0.702, 0.4538, 0.8333], ["O", 0.0178, 0.0175, 0.6602]]}, "definitions": "The barrier for holes is the channel's valence edge less the insulator's, and that for electrons is the insulator's conduction edge less the channel's. By our own rule, the glass's valence edge passes over one filled level for every 20 anions, which in oxides usually puts it 0.2 to 0.7 eV under the highest, and with nitrogen can put it further. Its conduction edge passes over up to as many empty levels that are spread over fewer than ten atoms.", "run_times": ["r²SCAN and HSE06 on the channel's crystal in our DFT code (4 atoms): 11 s on 16 vCPUs (Intel Xeon).", "melt, quench and vibrations of the glass with PET-MAD, 6 runs (110 atoms): 1,950 to 2,442 s each on 4 vCPUs (AMD EPYC).", "r²SCAN relaxation of the glass in our DFT code, 6 runs (110 atoms): 220 to 548 s each on 16 vCPUs (Intel Xeon).", "levels of the glass in our DFT code, once with HSE06 and twice with dielectric-dependent PBE0, 6 runs (110 atoms): 208 to 405 s each on 16 vCPUs (AMD EPYC, Intel Xeon).", "melt and quench of the insulator on the channel with PET-MAD, 10 runs (292 atoms): 852 to 3,991 s each on 16 vCPUs (AMD EPYC, Intel Xeon).", "r²SCAN relaxation of the stack in our DFT code, 10 runs (382 atoms): 375 to 1,907 s each on 16 vCPUs (AMD EPYC, Intel Xeon)."]}